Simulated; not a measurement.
{"formula": "Ca2Mg5P3N2", "space_group": "I4/mmm", "property": "magnetic ground state among collinear orders", "method": {"name": "r²SCAN", "program": "dft", "known_error": "On metals with no moment on V to Ni or in an f shell in our tests, it told rightly whether a magnet has a net moment or is an antiferromagnet in 4 of 7, gave moments to 7 of 18 that have no magnetic order, and made weak magnets' moments several times too large. Its competing phases and elements may have used any of our builds. Put on one zero, their energies agreed within 0.13 meV per atom in nine of ten, but about one magnetic run in fifty ended in another state."}, "structure": {"cell": {"a": 4.161, "c": 23.164}, "sites": [["Ca", "4e", 0, 0, 0.1961], ["Mg", "2a", 0, 0, 0], ["Mg", "8g", 0, 0.5, 0.0922], ["P", "2b", 0, 0, 0.5], ["P", "4e", 0, 0, 0.3251], ["N", "4e", 0, 0, 0.089]], "relaxed_in": "r²SCAN", "starting_structure": "a calculated one from the Alexandria database"}, "values": {"magnetic_order": "none", "kind_of_order_is_decided_in_this_method": true, "net_moment_μB_per_formula_unit": 0.0}, "ground_state": {"method": "r²SCAN", "program": "dft", "energy_above_hull_meV_per_atom": 98}, "notes_on_the_results": {"notes": ["No moments survive from a start with parallel spins."]}}